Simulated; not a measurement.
{"material": "amorphous Ta₀.₆Zn₀.₄O₁.₆₃N₀.₁₈ on Ge", "family": "amorphous insulators on silicon, germanium and other cubic channels", "design": {"channel": "Ge", "host": "Ta", "guest": "Zn", "share": 0.4, "nitrogen": 0.1}, "what": "one periodic stack of amorphous Ta₀.₆Zn₀.₄O₁.₆₃N₀.₁₈ and Ge(001), with two interfaces", "formula": "Ta28Zn19Ge88N10O90", "method": "A stack is periodic, with two abrupt interfaces on Ge(001), and has no native oxide, interlayer, hydrogen or fixed charge. The insulator has just enough extra anions to take the electrons of the faces' cut bonds. The insulator was melted and quenched between the faces by the learned potential PET-MAD, with every mass set to 25 u, under restraints that keep the channel whole, its back bonds free of anions, the anions apart and the film unpolarised. Then r²SCAN relaxed it for up to about eight steps at one k-point, with the channel's inner planes held, and lined up the two sides by the potentials at their atoms. The insulator's edges are medians over 6 cells of the glass alone, which PET-MAD quenched and r²SCAN relaxed. They are from PBE0 with 1/ε∞ of exact exchange, in one snapshot of PET-MAD's zero-point and 300 K vibrations. The channel's edges are HSE06's at r²SCAN's lattice, with the valence edge raised as spin–orbit coupling raises r²SCAN's. The code is our DFT code, but for the channel's lattice and spin–orbit shift and the glass's ε∞, which are VASP's.", "check_against_measurements": {"summary": "This method failed its check, against internal photoemission from one group on 12 channels and photoemission from seven groups on silicon. Between channels, a change in the insulator's conduction edge over the channel's valence edge was 0.68 eV off (root mean square), where 0.5 was allowed and predicting no change gives 0.70. A change of insulator was 0.69 eV off for electrons, against 0.64, and 0.87 for holes, against 0.92. Without silica, both were about twice as far off as predicting no change. Against internal photoemission, the conduction edges of insulators other than silica lay 0.5 eV too low on silicon, on average, and 0.5 eV too high on germanium. Barriers for holes were 0.7 eV too high on average, and Al₂O₃'s and HfO₂'s on silicon 0.9 to 2.3 eV too high. Nine of the alloy channels weren't compared, SiGe among them. The channel's gap, which the barrier for electrons subtracts, is unchecked, as are the density, the permittivity and the bonds.", "properties": {}}, "caveats": ["The potential feels no long-range field, and it sets where the ions near the interface end up, and so the interface's dipole. Melting eight pairs again in r²SCAN moved their mean barriers by up to 0.7 eV, and the standard errors leave that out.", "A stack has a gap if r²SCAN gives it over 0.3 eV at its one k-point. The others are averaged in, and the mean is unsound if they are the majority.", "By our own rule, a cell is partly crystallised if its cations' strongest Bragg peak is over half a perfect crystal's. Glassy ones have 0.15 to 0.4 of it, and some lie between.", "The hybrid's gaps of these glasses can miss those of real films by about 2 eV either way. Silica's is 9.9 eV against a measured 8.9 (Afanas'ev and Stesmans, 2000)."], "this_stack": {"electron_barrier_ev": 1.742, "hole_barrier_ev": 2.663, "r2scan_gap_at_one_k_point_ev": 0.929}, "mean_of_all_stacks": {"electron_barrier_ev": 1.821, "hole_barrier_ev": 2.585, "percent_with_a_gap": 90.0}, "partly_crystallised": false, "strongest_bragg_peak_of_the_cations": 0.23, "mean_atom_of_the_channel_faces": {"bonds_to_insulator_anions": 2.062, "bonds_to_insulator_cations": 0.062, "bonds_along_the_face": 0.0, "share_with_under_four_bonds": 0.0}, "largest_force_left_ev_angstrom": 0.095, "quench_ps": 14.1, "structure_from_learned_potential": {"lattice_angstrom": [[11.361, 0.0, 0.0], [0.0, 11.361, 0.0], [0.0, 0.0, 32.981]], "sites_fractional": [["Ge", 0.9952, 0.9947, 0.4306], ["Ge", 0.2881, 0.2795, 0.4378], ["Ge", 0.0063, 0.5258, 0.4336], ["Ge", 0.2269, 0.7304, 0.4385], ["Ge", 0.5235, 0.0332, 0.4308], ["Ge", 0.7216, 0.2493, 0.4255], ["Ge", 0.4916, 0.4844, 0.4216], ["Ge", 0.769, 0.7583, 0.4242], ["Ge", 0.1283, 0.3783, 0.395], ["Ge", 0.3727, 0.1329, 0.3893], ["Ge", 0.1256, 0.869, 0.3901], ["Ge", 0.3674, 0.6315, 0.3902], ["Ge", 0.6161, 0.3708, 0.3778], ["Ge", 0.8742, 0.1291, 0.3899], ["Ge", 0.6227, 0.8795, 0.3891], ["Ge", 0.8805, 0.6219, 0.3824], ["Ge", 0.0038, 0.2542, 0.3481], ["Ge", 0.2491, 0.9987, 0.3474], ["Ge", 0.004, 0.7523, 0.3434], ["Ge", 0.2477, 0.5007, 0.3469], ["Ge", 0.4922, 0.2419, 0.341], ["Ge", 0.7508, 0.0022, 0.3457], ["Ge", 0.4969, 0.7518, 0.3465], ["Ge", 0.7506, 0.4997, 0.3424], ["Ge", 0.125, 0.125, 0.3014], ["Ge", 0.375, 0.375, 0.3014], ["Ge", 0.125, 0.625, 0.3014], ["Ge", 0.375, 0.875, 0.3014], ["Ge", 0.625, 0.125, 0.3014], ["Ge", 0.875, 0.375, 0.3014], ["Ge", 0.625, 0.625, 0.3014], ["Ge", 0.875, 0.875, 0.3014], ["Ge", 0.0, 0.0, 0.2583], ["Ge", 0.25, 0.25, 0.2583], ["Ge", 0.0, 0.5, 0.2583], ["Ge", 0.25, 0.75, 0.2583], ["Ge", 0.5, 0.0, 0.2583], ["Ge", 0.75, 0.25, 0.2583], ["Ge", 0.5, 0.5, 0.2583], ["Ge", 0.75, 0.75, 0.2583], ["Ge", 0.125, 0.375, 0.2153], ["Ge", 0.375, 0.125, 0.2153], ["Ge", 0.125, 0.875, 0.2153], ["Ge", 0.375, 0.625, 0.2153], ["Ge", 0.625, 0.375, 0.2153], ["Ge", 0.875, 0.125, 0.2153], ["Ge", 0.625, 0.875, 0.2153], ["Ge", 0.875, 0.625, 0.2153], ["Ge", 0.0, 0.25, 0.1722], ["Ge", 0.25, 0.0, 0.1722], ["Ge", 0.0, 0.75, 0.1722], ["Ge", 0.25, 0.5, 0.1722], ["Ge", 0.5, 0.25, 0.1722], ["Ge", 0.75, 0.0, 0.1722], ["Ge", 0.5, 0.75, 0.1722], ["Ge", 0.75, 0.5, 0.1722], ["Ge", 0.125, 0.125, 0.1292], ["Ge", 0.375, 0.375, 0.1292], ["Ge", 0.125, 0.625, 0.1292], ["Ge", 0.375, 0.875, 0.1292], ["Ge", 0.625, 0.125, 0.1292], ["Ge", 0.875, 0.375, 0.1292], ["Ge", 0.625, 0.625, 0.1292], ["Ge", 0.875, 0.875, 0.1292], ["Ge", 0.0021, 0.9995, 0.0863], ["Ge", 0.2558, 0.2479, 0.0861], ["Ge", 0.0044, 0.4988, 0.0879], ["Ge", 0.2496, 0.7555, 0.0859], ["Ge", 0.4988, 0.0059, 0.0819], ["Ge", 0.7465, 0.2484, 0.0855], ["Ge", 0.505, 0.4993, 0.0863], ["Ge", 0.7538, 0.7466, 0.0844], ["Ge", 0.1331, 0.3789, 0.0472], ["Ge", 0.3804, 0.1466, 0.0357], ["Ge", 0.1348, 0.888, 0.0413], ["Ge", 0.378, 0.6288, 0.0473], ["Ge", 0.6284, 0.3763, 0.0404], ["Ge", 0.8798, 0.1283, 0.0446], ["Ge", 0.6315, 0.8774, 0.042], ["Ge", 0.8953, 0.6252, 0.0426], ["Ge", 0.0149, 0.2504, 0.0051], ["Ge", 0.2168, 0.0504, 0.9971], ["Ge", 0.0027, 0.7695, 0.9992], ["Ge", 0.2522, 0.5097, 0.0049], ["Ge", 0.4644, 0.3221, 0.9905], ["Ge", 0.7821, 0.9815, 0.0014], ["Ge", 0.5082, 0.7413, 0.0035], ["Ge", 0.808, 0.457, 0.0059], ["N", 0.2618, 0.3842, 0.5671], ["Ta", 0.0951, 0.5552, 0.6689], ["Ta", 0.4437, 0.973, 0.9368], ["O", 0.5827, 0.635, 0.9736], ["Ta", 0.1187, 0.8502, 0.6321], ["Ta", 0.1003, 0.6286, 0.9195], ["Ta", 0.2788, 0.55, 0.5778], ["O", 0.0396, 0.6878, 0.6419], ["N", 0.5021, 0.5696, 0.8919], ["N", 0.2662, 0.7803, 0.4885], ["N", 0.19, 0.1949, 0.8651], ["O", 0.4286, 0.8421, 0.9729], ["Zn", 0.582, 0.6418, 0.5442], ["O", 0.9869, 0.5383, 0.7142], ["O", 0.6244, 0.1438, 0.4527], ["O", 0.7316, 0.3423, 0.4694], ["Ta", 0.1451, 0.0977, 0.4975], ["Ta", 0.1478, 0.8645, 0.7304], ["Zn", 0.1633, 0.1361, 0.9197], ["O", 0.2505, 0.569, 0.7853], ["O", 0.6659, 0.9905, 0.7987], ["Zn", 0.6125, 0.1966, 0.9265], ["Ta", 0.675, 0.1433, 0.8203], ["Zn", 0.0932, 0.3321, 0.5633], ["O", 0.428, 0.3973, 0.73], ["O", 0.5147, 0.8972, 0.8952], ["Ta", 0.8524, 0.8326, 0.5791], ["Ta", 0.8191, 0.0644, 0.8958], ["Ta", 0.8583, 0.3968, 0.9116], ["Zn", 0.6605, 0.8447, 0.8738], ["O", 0.0683, 0.7275, 0.7421], ["N", 0.9526, 0.7414, 0.5428], ["O", 0.7316, 0.7041, 0.7374], ["O", 0.1073, 0.635, 0.4511], ["O", 0.3142, 0.86, 0.7491], ["O", 0.5084, 0.7955, 0.6507], ["Ta", 0.3535, 0.264, 0.541], ["O", 0.7885, 0.2464, 0.9187], ["O", 0.9608, 0.4312, 0.5646], ["O", 0.9161, 0.3558, 0.9787], ["O", 0.2904, 0.2364, 0.6714], ["O", 0.5211, 0.209, 0.8244], ["Ta", 0.3861, 0.5447, 0.7506], ["Zn", 0.4955, 0.6564, 0.8397], ["O", 0.1615, 0.6052, 0.9775], ["O", 0.2883, 0.2176, 0.7521], ["O", 0.7832, 0.8605, 0.6403], ["O", 0.7594, 0.4872, 0.9559], ["O", 0.2127, 0.5361, 0.7113], ["Zn", 0.1388, 0.7658, 0.5313], ["O", 0.2219, 0.8054, 0.6799], ["O", 0.3994, 0.3878, 0.4502], ["O", 0.5269, 0.7407, 0.4997], ["Zn", 0.6448, 0.2356, 0.5097], ["Zn", 0.2281, 0.1613, 0.6268], ["Ta", 0.3002, 0.8874, 0.8048], ["O", 0.5083, 0.2954, 0.533], ["O", 0.0723, 0.216, 0.6097], ["O", 0.0447, 0.1557, 0.7951], ["O", 0.2555, 0.5827, 0.6346], ["O", 0.8343, 0.1645, 0.8393], ["O", 0.1306, 0.0332, 0.733], ["O", 0.5227, 0.3325, 0.9392], ["O", 0.3431, 0.0406, 0.8203], ["Zn", 0.3563, 0.7067, 0.6636], ["Ta", 0.6489, 0.5864, 0.922], ["Ta", 0.0281, 0.2003, 0.8496], ["O", 0.9894, 0.0891, 0.8914], ["Zn", 0.9808, 0.5681, 0.5323], ["O", 0.0942, 0.7061, 0.871], ["O", 0.6341, 0.7587, 0.8217], ["N", 0.1117, 0.1574, 0.9748], ["O", 0.7629, 0.6938, 0.4736], ["Ta", 0.4134, 0.848, 0.5083], ["O", 0.1018, 0.3654, 0.7702], ["O", 0.8117, 0.2838, 0.6297], ["O", 0.7427, 0.4749, 0.8835], ["O", 0.7697, 0.2061, 0.5448], ["O", 0.9895, 0.999, 0.4867], ["O", 0.9796, 0.5207, 0.9195], ["O", 0.8084, 0.9255, 0.8699], ["Zn", 0.8971, 0.8281, 0.4962], ["O", 0.159, 0.5947, 0.543], ["O", 0.2702, 0.0083, 0.9466], ["O", 0.0303, 0.7617, 0.9471], ["O", 0.2194, 0.9819, 0.5271], ["O", 0.7056, 0.5229, 0.5363], ["O", 0.6067, 0.5402, 0.4515], ["O", 0.8081, 0.9456, 0.7341], ["Ta", 0.13, 0.1985, 0.7474], ["O", 0.4412, 0.6507, 0.7107], ["Ta", 0.569, 0.8761, 0.6043], ["O", 0.4882, 0.1036, 0.7257], ["O", 0.0425, 0.1906, 0.5288], ["O", 0.8738, 0.8577, 0.0008], ["Ta", 0.6403, 0.0472, 0.7343], ["O", 0.7174, 0.7195, 0.9075], ["O", 0.0375, 0.2525, 0.7025], ["O", 0.5362, 0.26, 0.6655], ["N", 0.9197, 0.5039, 0.4786], ["O", 0.2478, 0.5421, 0.9056], ["O", 0.608, 0.0299, 0.6104], ["O", 0.2047, 0.9938, 0.6293], ["Ta", 0.3875, 0.4583, 0.9104], ["O", 0.8716, 0.87, 0.4409], ["Zn", 0.5818, 0.7472, 0.7049], ["Zn", 0.8288, 0.3397, 0.571], ["O", 0.4137, 0.1194, 0.8989], ["Zn", 0.8909, 0.1026, 0.5301], ["O", 0.3749, 0.3505, 0.8679], ["O", 0.7058, 0.0667, 0.6826], ["O", 0.1374, 0.8703, 0.7983], ["O", 0.8757, 0.7976, 0.7966], ["O", 0.9801, 0.9101, 0.6061], ["Zn", 0.3003, 0.9675, 0.58], ["N", 0.3533, 0.4283, 0.9717], ["O", 0.4283, 0.5969, 0.5652], ["O", 0.6807, 0.7714, 0.5767], ["Ta", 0.1021, 0.5247, 0.7623], ["O", 0.3334, 0.1435, 0.5781], ["O", 0.8184, 0.9514, 0.5442], ["O", 0.3716, 0.7734, 0.8332], ["O", 0.0375, 0.4219, 0.6447], ["O", 0.492, 0.5678, 0.7898], ["O", 0.4572, 0.9794, 0.4755], ["O", 0.5897, 0.8844, 0.739], ["O", 0.1315, 0.0948, 0.4395], ["Ta", 0.3663, 0.1847, 0.8524], ["Ta", 0.4197, 0.2475, 0.7038], ["Zn", 0.6618, 0.1782, 0.638], ["O", 0.6542, 0.1022, 0.8788], ["O", 0.0127, 0.8877, 0.6869], ["Zn", 0.8984, 0.664, 0.7482], ["O", 0.9668, 0.3426, 0.8699], ["O", 0.9872, 0.5858, 0.7965], ["N", 0.4411, 0.8807, 0.5662], ["O", 0.5478, 0.0712, 0.9628], ["N", 0.2716, 0.2201, 0.4901], ["O", 0.2, 0.792, 0.5877], ["O", 0.6955, 0.1853, 0.7636], ["Ta", 0.75, 0.5185, 0.4829], ["Ta", 0.859, 0.9568, 0.6792], ["Ta", 0.7234, 0.8219, 0.7798], ["O", 0.9219, 0.0964, 0.66], ["Zn", 0.0184, 0.7468, 0.8231], ["Ta", 0.9677, 0.2585, 0.6499], ["O", 0.7873, 0.0222, 0.9498]]}, "structure_after_r2scan": {"lattice_angstrom": [[11.361, 0.0, 0.0], [0.0, 11.361, 0.0], [0.0, 0.0, 32.981]], "sites_fractional": [["Ge", 0.9908, 0.9925, 0.4303], ["Ge", 0.2854, 0.2805, 0.4391], ["Ge", 0.9999, 0.5236, 0.4321], ["Ge", 0.2169, 0.7296, 0.4357], ["Ge", 0.518, 0.0306, 0.4302], ["Ge", 0.7135, 0.2469, 0.4255], ["Ge", 0.486, 0.4823, 0.4203], ["Ge", 0.7652, 0.7582, 0.4225], ["Ge", 0.1269, 0.3782, 0.3959], ["Ge", 0.368, 0.1329, 0.3904], ["Ge", 0.1207, 0.8706, 0.3889], ["Ge", 0.3629, 0.6303, 0.39], ["Ge", 0.6114, 0.3687, 0.3772], ["Ge", 0.8714, 0.1306, 0.3912], ["Ge", 0.6193, 0.8793, 0.3889], ["Ge", 0.8754, 0.6199, 0.3816], ["Ge", 0.003, 0.2537, 0.3481], ["Ge", 0.2477, 0.9985, 0.3465], ["Ge", 0.0015, 0.7505, 0.3427], ["Ge", 0.2458, 0.4984, 0.3464], ["Ge", 0.4886, 0.2383, 0.3405], ["Ge", 0.75, 0.0022, 0.3458], ["Ge", 0.4947, 0.7503, 0.346], ["Ge", 0.7474, 0.4968, 0.3416], ["Ge", 0.125, 0.125, 0.3014], ["Ge", 0.375, 0.375, 0.3014], ["Ge", 0.125, 0.625, 0.3014], ["Ge", 0.375, 0.875, 0.3014], ["Ge", 0.625, 0.125, 0.3014], ["Ge", 0.875, 0.375, 0.3014], ["Ge", 0.625, 0.625, 0.3014], ["Ge", 0.875, 0.875, 0.3014], ["Ge", 0.0, 0.0, 0.2583], ["Ge", 0.25, 0.25, 0.2583], ["Ge", 0.0, 0.5, 0.2583], ["Ge", 0.25, 0.75, 0.2583], ["Ge", 0.5, 0.0, 0.2583], ["Ge", 0.75, 0.25, 0.2583], ["Ge", 0.5, 0.5, 0.2583], ["Ge", 0.75, 0.75, 0.2583], ["Ge", 0.125, 0.375, 0.2153], ["Ge", 0.375, 0.125, 0.2153], ["Ge", 0.125, 0.875, 0.2153], ["Ge", 0.375, 0.625, 0.2153], ["Ge", 0.625, 0.375, 0.2153], ["Ge", 0.875, 0.125, 0.2153], ["Ge", 0.625, 0.875, 0.2153], ["Ge", 0.875, 0.625, 0.2153], ["Ge", 0.0, 0.25, 0.1722], ["Ge", 0.25, 0.0, 0.1722], ["Ge", 0.0, 0.75, 0.1722], ["Ge", 0.25, 0.5, 0.1722], ["Ge", 0.5, 0.25, 0.1722], ["Ge", 0.75, 0.0, 0.1722], ["Ge", 0.5, 0.75, 0.1722], ["Ge", 0.75, 0.5, 0.1722], ["Ge", 0.125, 0.125, 0.1292], ["Ge", 0.375, 0.375, 0.1292], ["Ge", 0.125, 0.625, 0.1292], ["Ge", 0.375, 0.875, 0.1292], ["Ge", 0.625, 0.125, 0.1292], ["Ge", 0.875, 0.375, 0.1292], ["Ge", 0.625, 0.625, 0.1292], ["Ge", 0.875, 0.875, 0.1292], ["Ge", 0.0033, 0.9965, 0.0863], ["Ge", 0.2556, 0.247, 0.0862], ["Ge", 0.0045, 0.4973, 0.0882], ["Ge", 0.2511, 0.7539, 0.086], ["Ge", 0.4986, 0.0039, 0.0823], ["Ge", 0.7468, 0.246, 0.0859], ["Ge", 0.5061, 0.4976, 0.0865], ["Ge", 0.7538, 0.7449, 0.0844], ["Ge", 0.1304, 0.3755, 0.0468], ["Ge", 0.377, 0.1401, 0.0356], ["Ge", 0.1336, 0.8823, 0.0405], ["Ge", 0.377, 0.624, 0.0469], ["Ge", 0.6264, 0.3705, 0.0404], ["Ge", 0.8774, 0.123, 0.0449], ["Ge", 0.6278, 0.8728, 0.0416], ["Ge", 0.8923, 0.6193, 0.0423], ["Ge", 0.0121, 0.2438, 0.0059], ["Ge", 0.2131, 0.0462, 0.9969], ["Ge", 0.9993, 0.7626, 0.9999], ["Ge", 0.2533, 0.5023, 0.0051], ["Ge", 0.463, 0.3112, 0.9916], ["Ge", 0.7807, 0.9745, 0.0024], ["Ge", 0.5056, 0.7359, 0.0031], ["Ge", 0.8038, 0.4512, 0.0063], ["N", 0.2519, 0.3857, 0.5685], ["Ta", 0.0915, 0.5349, 0.6687], ["Ta", 0.4375, 0.9623, 0.9357], ["O", 0.58, 0.6294, 0.9728], ["Ta", 0.1156, 0.824, 0.6295], ["Ta", 0.0971, 0.6137, 0.9203], ["Ta", 0.2631, 0.5568, 0.5761], ["O", 0.0318, 0.6666, 0.6428], ["N", 0.4967, 0.5494, 0.8922], ["N", 0.2528, 0.7778, 0.4866], ["N", 0.1835, 0.1758, 0.8623], ["O", 0.4206, 0.8338, 0.9731], ["Zn", 0.5667, 0.6364, 0.5399], ["O", 0.9848, 0.5167, 0.7151], ["O", 0.6183, 0.1404, 0.4526], ["O", 0.7198, 0.3402, 0.4696], ["Ta", 0.1446, 0.0937, 0.4975], ["Ta", 0.1436, 0.8439, 0.7293], ["Zn", 0.1559, 0.1261, 0.9187], ["O", 0.2496, 0.5521, 0.7844], ["O", 0.6648, 0.9691, 0.7986], ["Zn", 0.6084, 0.1825, 0.9254], ["Ta", 0.6706, 0.124, 0.8194], ["Zn", 0.0859, 0.3232, 0.5662], ["O", 0.4204, 0.3684, 0.7308], ["O", 0.5086, 0.881, 0.8951], ["Ta", 0.8439, 0.8195, 0.5771], ["Ta", 0.8156, 0.05, 0.8959], ["Ta", 0.855, 0.3819, 0.9123], ["Zn", 0.6526, 0.8292, 0.8728], ["O", 0.0618, 0.7083, 0.7413], ["N", 0.9434, 0.7278, 0.541], ["O", 0.7282, 0.6803, 0.7377], ["O", 0.0913, 0.6424, 0.4489], ["O", 0.3093, 0.8364, 0.7478], ["O", 0.5023, 0.7756, 0.6497], ["Ta", 0.3438, 0.2644, 0.5443], ["O", 0.7848, 0.2313, 0.9191], ["O", 0.9486, 0.4175, 0.5658], ["O", 0.9091, 0.3469, 0.9799], ["O", 0.2541, 0.1909, 0.6857], ["O", 0.5165, 0.1882, 0.8219], ["Ta", 0.3828, 0.5208, 0.7495], ["Zn", 0.4898, 0.6297, 0.839], ["O", 0.165, 0.599, 0.9772], ["O", 0.2879, 0.1909, 0.7622], ["O", 0.7781, 0.841, 0.6389], ["O", 0.7545, 0.4761, 0.956], ["O", 0.2105, 0.5159, 0.7112], ["Zn", 0.1227, 0.7445, 0.5252], ["O", 0.2174, 0.7852, 0.6785], ["O", 0.3987, 0.3864, 0.451], ["O", 0.5092, 0.7394, 0.4973], ["Zn", 0.6328, 0.2344, 0.5096], ["Zn", 0.2133, 0.1394, 0.6325], ["Ta", 0.2967, 0.8611, 0.8041], ["O", 0.4994, 0.2931, 0.5363], ["O", 0.0653, 0.2023, 0.6125], ["O", 0.0379, 0.1401, 0.7922], ["O", 0.2475, 0.5627, 0.6352], ["O", 0.8297, 0.1487, 0.8385], ["O", 0.1269, 0.012, 0.7332], ["O", 0.5163, 0.315, 0.9392], ["O", 0.3408, 0.0116, 0.8213], ["Zn", 0.3523, 0.6853, 0.6635], ["Ta", 0.644, 0.5726, 0.9218], ["Ta", 0.0214, 0.1848, 0.8472], ["O", 0.9852, 0.073, 0.8893], ["Zn", 0.9695, 0.5505, 0.5311], ["O", 0.0908, 0.6919, 0.8719], ["O", 0.6269, 0.7365, 0.8215], ["N", 0.107, 0.1513, 0.9744], ["O", 0.7574, 0.6937, 0.472], ["Ta", 0.3979, 0.8483, 0.5071], ["O", 0.1065, 0.3452, 0.7686], ["O", 0.7971, 0.265, 0.6312], ["O", 0.7399, 0.4591, 0.884], ["O", 0.7616, 0.1948, 0.5425], ["O", 0.9874, 0.9946, 0.4865], ["O", 0.978, 0.5041, 0.9209], ["O", 0.8003, 0.9107, 0.8707], ["Zn", 0.8921, 0.8157, 0.494], ["O", 0.1461, 0.5756, 0.5367], ["O", 0.265, 0.002, 0.9466], ["O", 0.0229, 0.7464, 0.9477], ["O", 0.2328, 0.9826, 0.5254], ["O", 0.6948, 0.5231, 0.5344], ["O", 0.6017, 0.5418, 0.4494], ["O", 0.8046, 0.9226, 0.7326], ["Ta", 0.1309, 0.1783, 0.7458], ["O", 0.4407, 0.6252, 0.7094], ["Ta", 0.5604, 0.8605, 0.6036], ["O", 0.4846, 0.0773, 0.7298], ["O", 0.0407, 0.1803, 0.5307], ["O", 0.8701, 0.8497, 0.0015], ["Ta", 0.6414, 0.0239, 0.7343], ["O", 0.7133, 0.7022, 0.9049], ["O", 0.0173, 0.2313, 0.7045], ["O", 0.5037, 0.2234, 0.6662], ["N", 0.9103, 0.4979, 0.4765], ["O", 0.2415, 0.5197, 0.9062], ["O", 0.5979, 0.0141, 0.6108], ["O", 0.2012, 0.9685, 0.6257], ["Ta", 0.3822, 0.4369, 0.9105], ["O", 0.8693, 0.8684, 0.4398], ["Zn", 0.5775, 0.7275, 0.7036], ["Zn", 0.82, 0.3213, 0.5723], ["O", 0.4071, 0.1017, 0.8956], ["Zn", 0.8865, 0.0947, 0.5278], ["O", 0.3695, 0.3288, 0.8681], ["O", 0.7009, 0.0473, 0.6822], ["O", 0.1337, 0.8474, 0.7981], ["O", 0.8695, 0.7764, 0.7976], ["O", 0.9775, 0.8858, 0.6052], ["Zn", 0.3079, 0.9749, 0.5798], ["N", 0.3528, 0.4167, 0.9726], ["O", 0.4139, 0.5943, 0.5628], ["O", 0.6713, 0.7623, 0.574], ["Ta", 0.1003, 0.5053, 0.7624], ["O", 0.32, 0.1479, 0.5837], ["O", 0.8162, 0.9439, 0.5446], ["O", 0.3659, 0.7451, 0.832], ["O", 0.0282, 0.4031, 0.6454], ["O", 0.489, 0.5419, 0.7887], ["O", 0.451, 0.9769, 0.4751], ["O", 0.5872, 0.8608, 0.7394], ["O", 0.1321, 0.0892, 0.4402], ["Ta", 0.3586, 0.1648, 0.8486], ["Ta", 0.4032, 0.2137, 0.7097], ["Zn", 0.6461, 0.1601, 0.6397], ["O", 0.6504, 0.0878, 0.8782], ["O", 0.0108, 0.8691, 0.6852], ["Zn", 0.8943, 0.6411, 0.7476], ["O", 0.9636, 0.3255, 0.8706], ["O", 0.9867, 0.5653, 0.7973], ["N", 0.4331, 0.8702, 0.5657], ["O", 0.5422, 0.0582, 0.9618], ["N", 0.2655, 0.2229, 0.4919], ["O", 0.1948, 0.7481, 0.5872], ["O", 0.6946, 0.1628, 0.7626], ["Ta", 0.7412, 0.5166, 0.4814], ["Ta", 0.8561, 0.9357, 0.6774], ["Ta", 0.718, 0.7978, 0.78], ["O", 0.915, 0.0753, 0.6574], ["Zn", 0.015, 0.7272, 0.8231], ["Ta", 0.955, 0.2408, 0.6515], ["O", 0.7848, 0.0106, 0.9501]]}, "definitions": "The barrier for holes is the channel's valence edge less the insulator's, and that for electrons is the insulator's conduction edge less the channel's. By our own rule, the glass's valence edge passes over one filled level for every 20 anions, which in oxides usually puts it 0.2 to 0.7 eV under the highest, and with nitrogen can put it further. Its conduction edge passes over up to as many empty levels that are spread over fewer than ten atoms.", "run_times": ["r²SCAN and HSE06 on the channel's crystal in our DFT code (8 atoms): 44 s on 16 vCPUs (Intel Xeon).", "melt, quench and vibrations of the glass with PET-MAD, 6 runs (107 atoms): 2,557 to 2,796 s each on 4 vCPUs (AMD EPYC).", "r²SCAN relaxation of the glass in our DFT code, 6 runs (107 atoms): 301 to 805 s each on 16 vCPUs (AMD EPYC, Intel Xeon).", "levels of the glass in our DFT code, once with HSE06 and twice with dielectric-dependent PBE0, 6 runs (107 atoms): 282 to 691 s each on 16 vCPUs (AMD EPYC, Intel Xeon).", "melt and quench of the insulator on the channel with PET-MAD, 10 runs (235 atoms): 1,018 to 1,513 s each on 16 vCPUs (AMD EPYC).", "r²SCAN relaxation of the stack in our DFT code, 10 runs (235 atoms): 242 to 558 s each on 16 vCPUs (AMD EPYC, Intel Xeon)."]}